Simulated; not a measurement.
{"formula": "Ag2Al13", "space_group": "P-1", "property": "optical response and colour of a metal", "method": {"name": "r²SCAN", "program": "dft", "known_error": "In our tests on 21 metals, its reflectance near 633 nm missed the measured one by 4 percentage points in the median, but by 19 to 28 in copper, TiN and AuAl₂, and in an earlier test by 38 in VN."}, "notes": ["The spectrum is that of independent particles, without local fields or spin–orbit coupling. The free electrons' damping isn't calculated, but taken as 0.1 eV. The transitions between bands are smeared by 0.1 eV, and their lifetimes, which would smooth peaks and dips, are left out.", "A reflectance is a flat surface's at normal incidence, and the colour is that of its mirror reflection in daylight. They and ε are means over polarisations. The film is free-standing and has that mean ε, and the sunlight is AM1.5G. The sphere is far smaller than the wavelength, and a value for a range is a mean over photon energy. The dip is the lowest clear local minimum from 390 to 750 nm, and its place is only rough.", "The lowest plasmon is taken as the first energy at which ε₁ rises through zero with an ε₂ under 2, or under 5 if that zero is sharp. The strongest peak of energy loss can lie far higher. Over 8 eV ε₁ often grazes zero, so the plasmon can be many eV wide, and another zero could have counted. Its energy hasn't been tested against measurement."], "values": {"unscreened_plasma_energy_of_free_electrons_eV": 8.39, "least_unscreened_plasma_energy_over_polarisations_eV": 7.62, "polarisation_of_plasmon_and_onset": "in the direction in which the crystal conducts best", "lowest_plasmon_eV": 15.57, "interband_onset_eV": null, "reflectance_percent": {"450 nm": 86, "550 nm": 83, "633 nm": 83, "650 nm": 83}, "permittivity_at_633_nm": {"ε1": -37, "ε2": 29}, "dip_in_reflectance": {"wavelength_nm": 600, "reflectance_percent": 83}, "interband_ε2": {"0.5 eV": 218, "0.75 eV": 106, "1 eV": 58, "1.25 eV": 41, "1.5 eV": 33, "2 eV": 28, "3 eV": 9.6, "5 eV": 1.9}, "plasmonic_quality_−ε1/ε2_at_633_nm": 1.2, "colour_CIELAB": {"L*": 93, "a*": 0, "b*": -1, "C*": 1}, "sunlight_absorbed_by_an_opaque_piece_percent": 13, "daylight_through_a_10_nm_film_percent": 9, "width_of_hyperbolic_range_eV": 0.0, "absorption_of_a_small_sphere_in_water_um2_per_um3": {"400 to 700 nm": 4.4, "700 to 1350 nm": 1.2}, "mean_interband_ε2_from_800_to_2500_nm": 77}, "structure": {"cell": {"a": 4.907, "b": 6.435, "c": 8.448, "alpha": 102.91, "beta": 106.84, "gamma": 97.84}, "sites": [["Ag", "2i", 0.3923, 0.7973, 0.5333], ["Al", "1a", 0, 0, 0], ["Al", "2i", 0.0035, 0.0013, 0.3316], ["Al", "2i", 0.1992, 0.3985, 0.2636], ["Al", "2i", 0.2017, 0.3989, 0.9341], ["Al", "2i", 0.1989, 0.4002, 0.6019], ["Al", "2i", 0.3988, 0.799, 0.8676], ["Al", "2i", 0.4017, 0.7977, 0.1987]], "relaxed_in": "r²SCAN", "starting_structure": "a calculated one from the Alexandria database"}, "ground_state": {"method": "r²SCAN", "program": "dft", "energy_above_hull_meV_per_atom": 38, "magnetic_order": "none"}, "notes_on_the_results": {"notes": ["The free electrons' plasma energy is 8.39 eV (8.9 at 26° from b, 8.6 at 28° from a and 7.6 at 16° from c). The plasmon is given for light polarised in the direction in which the crystal conducts best. With the transitions between bands, the lowest plasmon lies at 15.57 eV, where that polarisation's ε₁ rises through zero and ε₂, with the free electrons' part, is 0.24.", "For light polarised in the direction in which the crystal conducts best, the ε₂ of the transitions between bands is already over 1 at 0.3 eV, the lowest energy that is looked at, so no onset is given. A clear window, in which it stays under 1 just above the plasmon, is looked for only where the plasmon lies under 5 eV.", "At 633 nm, depending on the polarisation, the reflectance runs from 79 to 86%, a contrast of 6 points by the unrounded values.", "The absorption of a small sphere of it in water has no strong, clear peak between 0.5 and 5 eV, but rises to 45 μm² per μm³ by 5 eV. The sphere's plasmon needs ε₁ near −3.5 and a small ε₂."]}, "run_times": {"this_property": ["r²SCAN single point with independent-particle optics (15 atoms, 270 k-points, 114 bands, k·p interpolation between the k-points): 66 s on 16 vCPUs (AMD EPYC)."]}}